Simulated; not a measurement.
{"formula": "TlLaP2S6", "space_group": "P2_1/c", "property": "electric field gradients and quadrupole couplings", "method": {"name": "r²SCAN+rVV10", "program": "dft", "known_error": "In our tests on 74 crystals, 83 quadrupole couplings of various elements lay typically 10% from the measured ones, and within 25% four times in five, though small ones can be far off."}, "notes": ["The gradients are for atoms at rest. Vzz is the tensor's principal value of largest size. A coupling is the size of eQVzz/h, for the isotope's tabulated quadrupole moment Q (Stone, IAEA, INDC(NDS)-0833, 2021). A site's number counts its element's sites in the structure's order.", "Spin–orbit coupling is left out, which can move the gradients at and beside Tl. In our tests it moved some heavy elements' by next to nothing, and Bi's in Bi₂Se₃ by over half.", "We haven't compared a gradient at Tl with measurement, so the known error doesn't cover it.", "The remaining notes are on the crystal's structure and ground state.", "The gap in r²SCAN+rVV10 is typically 20 to 30% too narrow, by our tests."], "values": {"sites": {"Tl": {"Vzz_1e21_V_per_m2": 5.05, "asymmetry": 0.46}, "La": {"Vzz_1e21_V_per_m2": 3.62, "asymmetry": 0.65, "Vzz_axis": "at 81° to its shortest bond (to S)", "isotope": "139La", "quadrupole_coupling_size_MHz": 18.0, "highest_NQR_line_MHz": 3.69}, "P1": {"Vzz_1e21_V_per_m2": 0.95, "asymmetry": 0.61}, "P2": {"Vzz_1e21_V_per_m2": -1.48, "asymmetry": 0.15}, "S1": {"Vzz_1e21_V_per_m2": 16.2, "asymmetry": 0.22, "isotope": "33S", "quadrupole_coupling_size_MHz": 27.2, "highest_NQR_line_MHz": 13.7}, "S2": {"Vzz_1e21_V_per_m2": 17.0, "asymmetry": 0.21, "isotope": "33S", "quadrupole_coupling_size_MHz": 28.4, "highest_NQR_line_MHz": 14.3}, "S3": {"Vzz_1e21_V_per_m2": 17.6, "asymmetry": 0.13, "isotope": "33S", "quadrupole_coupling_size_MHz": 29.6, "highest_NQR_line_MHz": 14.8}, "S4": {"Vzz_1e21_V_per_m2": 15.9, "asymmetry": 0.21, "isotope": "33S", "quadrupole_coupling_size_MHz": 26.6, "highest_NQR_line_MHz": 13.4}, "S5": {"Vzz_1e21_V_per_m2": 17.3, "asymmetry": 0.25, "isotope": "33S", "quadrupole_coupling_size_MHz": 29.0, "highest_NQR_line_MHz": 14.6}, "S6": {"Vzz_1e21_V_per_m2": 17.5, "asymmetry": 0.3, "isotope": "33S", "quadrupole_coupling_size_MHz": 29.3, "highest_NQR_line_MHz": 14.9}}}, "structure": {"cell": {"a": 11.961, "b": 7.489, "c": 11.422, "beta": 109.94}, "sites": [["Tl", "4e", 0.1295, 0.0934, 0.3757], ["La", "4e", 0.3501, 0.6069, 0.5966], ["P", "4e", 0.2074, 0.6209, 0.2672], ["P", "4e", 0.3247, 0.1022, 0.7533], ["S", "4e", 0.1124, 0.5263, 0.3677], ["S", "4e", 0.1258, 0.7065, 0.0916], ["S", "4e", 0.2174, 0.2121, 0.1426], ["S", "4e", 0.3266, 0.692, 0.8621], ["S", "4e", 0.4077, 0.1887, 0.9306], ["S", "4e", 0.4426, 0.5132, 0.1823]], "relaxed_in": "r²SCAN+rVV10", "starting_structure": "a calculated one from the Materials Project"}, "ground_state": {"method": "r²SCAN+rVV10", "program": "dft", "energy_above_hull_meV_per_atom": 0, "magnetic_order": "none"}, "run_times": {"this_property": ["r²SCAN+rVV10 single point with electric field gradients (40 atoms, 48 k-points): 35 s on 16 vCPUs (AMD EPYC)."]}}